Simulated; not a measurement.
{"formula": "TiNi2Cu", "space_group": "Pmmn", "property": "surface energy and work function", "of": {"face": "(1 0 0)", "termination": "TiNi2Cu, with TiNi2Cu at 2.09 Å beneath it as cut"}, "method": {"name": "r²SCAN on a slab", "program": "dft", "known_error": "In our r²SCAN tests, work functions were 0.2 eV too low on average and up to 0.7 (37 faces of 16 crystals), and five elements' mean surface energies within 21% of measurement; compounds' are untested."}, "notes": ["The slab has no spin, so any moment that Ni would take up at the face is left out.", "The surface stress is rough: in our test on one face of a metal, it went from 0.8 to 1.9 N/m with the mesh and the thickness.", "The cut breaks 17.8 Ni–Cu (2.52 Å), 17.8 Ti–Ni (2.55 Å), 8.9 Ni–Ni (2.59 Å) and 8.9 Ti–Cu (2.63 Å) bonds per nm², for the two new faces together.", "The slab is bare and stoichiometric. A learned potential (PET-OMat) chose its cut and starting positions, from which r²SCAN relaxed it. A reconstruction may have been missed, and no other thickness was tried.", "The remaining notes are on the crystal's structure and ground state.", "A real form can lie above another if it is made at high pressure or temperature. DFT can also misrank two forms, as r²SCAN puts rutile above anatase, and hcp Co above bcc."], "values": {"surface_energy_J_per_m2": 2.08, "work_function_eV": 4.65, "tensile_surface_stress_averaged_over_directions_N_per_m": 2.0, "outer_atoms_move_out_from_slab_middle_A": {"Ti": -0.09, "Ni": -0.07, "Cu": 0.03}}, "structure": {"origin_choice": 2, "cell": {"a": 4.189, "b": 5.14, "c": 4.382}, "sites": [["Ti", "2a", 0.25, 0.25, 0.1694], ["Ni", "4e", 0.25, 0.0012, 0.6737], ["Cu", "2b", 0.25, 0.75, 0.1918]], "relaxed_in": "r²SCAN", "starting_structure": "a calculated one from the Materials Project", "slab": {"atoms": 24, "thickness_A": 12.6, "surface_cell": {"a": 4.38, "b": 5.14, "gamma": 90.0}}}, "ground_state": {"method": "r²SCAN", "program": "dft", "energy_above_hull_meV_per_atom": 23, "magnetic_order": "none"}, "notes_on_the_results": {"notes": ["The remaining notes are on the crystal's structure and ground state.", "Another structure of this formula, one from the Materials Project in space group I4/mmm, lies 14 meV per atom below the crystal."]}, "run_times": {"this_property": ["The learned potential PET-OMat, first guess at the structure, which DFT may not use (8 atoms): 9 s on 4 vCPUs (AMD EPYC).", "The learned potential PET-OMat, screening and relaxations of candidate slabs, 3 runs (at most 112 atoms): from 19 s (1 face) to 1.8 min (12 faces) on 16 vCPUs (AMD EPYC), summing to 2.7 min.", "r²SCAN relaxation in a fixed cell, 5 runs (cell with vacuum): from 21 s (24 atoms, 72 k-points, 4 steps) to 78 s (48 atoms, 45 k-points, 5 steps) on 16 vCPUs (AMD EPYC), summing to 3.3 min.", "r²SCAN single point, 9 runs: from 14 s (8 atoms, 2,145 k-points) to 71 s (48 atoms, 91 k-points, cell with vacuum) on 16 vCPUs (AMD EPYC), summing to 5.0 min.", "Together these used 2.9 vCPU-hours.", "These runs were for 5 cuts of its faces together."]}}